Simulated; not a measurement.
{"formula": "MgZr2Ga2", "space_group": "P4/mbm", "property": "Bader charges", "method": {"name": "r²SCAN, with Bader's analysis of the density", "program": "our DFT code", "known_error": "In our tests on over 100 crystals, our DFT code's and VASP's mean charges of an element differed by 0.01 e in the median, and by about 0.3 e at most, in perchlorates, where our DFT code's match a calculation with all the electrons."}, "notes": ["A Bader charge is not an oxidation state: in a salt it's usually smaller, and in an alloy it also counts how the atoms share the space.", "Our own script averages the atoms' charges, and gives any maximum of the density on a bond between two like atoms of a non-metal or metalloid to those atoms.", "Electrons between the atoms, as in an electride, count as an atom's unless the density has a maximum there."], "values": {"mean_charges_e": {"Mg": 1.45, "Zr": 1.15, "Ga": -1.87}, "mean_basin_volumes_Å3": {"Mg": 7.1, "Zr": 18.3, "Ga": 26.4}}, "structure": {"cell": {"a": 7.091, "c": 3.837}, "sites": [["Mg", "2a", 0, 0, 0], ["Zr", "4h", 0.1773, 0.6773, 0.5], ["Ga", "4g", 0.3768, 0.8768, 0]], "relaxed_in": "r²SCAN", "starting_structure": "a calculated one, made by putting other elements into a structure from the Materials Project or the Crystallography Open Database and relaxing it with the learned potential PET-OMat"}, "ground_state": {"method": "r²SCAN", "program": "our DFT code", "energy_above_hull_meV_per_atom": 8, "magnetic_order": "none"}, "repeats": [{"of": "Bader's analysis", "report": ["The program critic2 divided VASP's r²SCAN density of our DFT code's structure among the atoms by Bader's method.", "Bader charges, in e, as each element's mean: Mg +1.38, Zr +1.13 and Ga −1.82."]}], "run_times": {"this_property": ["Our DFT code, r²SCAN single point with Bader charges (10 atoms, 448 k-points): 30 s on 4 vCPUs (AMD EPYC)."]}}